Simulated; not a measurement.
{"formula": "Sr4SbAs2", "space_group": "I-42d", "property": "Bader charges", "method": {"name": "r²SCAN+rVV10, with Bader's analysis of the density", "program": "our DFT code", "known_error": "In our tests on over 100 crystals, our DFT code's and VASP's mean charges of an element differed by 0.01 e in the median, and by about 0.3 e at most, in perchlorates, where our DFT code's match a calculation with all the electrons."}, "notes": ["A Bader charge is not an oxidation state: in a salt it's usually smaller, and in an alloy it also counts how the atoms share the space.", "Our own script averages the atoms' charges, and gives any maximum of the density on a bond between two like atoms of a non-metal or metalloid to those atoms.", "Electrons between the atoms, as in an electride, count as an atom's unless the density has a maximum there.", "The values leave out spin–orbit coupling."], "values": {"mean_charges_e": {"Sr": 1.38, "Sb": -1.77, "As": -1.86}, "mean_basin_volumes_Å3": {"Sr": 20.8, "Sb": 50.2, "As": 44.0}}, "structure": {"cell": {"a": 9.634, "c": 9.531}, "sites": [["Sr", "16e", 0.0726, 0.1742, 0.311], ["Sb", "4a", 0, 0, 0], ["As", "8d", 0.374, 0.25, 0.125]], "relaxed_in": "r²SCAN+rVV10", "starting_structure": "a calculated one from the Alexandria database"}, "ground_state": {"method": "r²SCAN+rVV10", "program": "our DFT code", "energy_above_hull_meV_per_atom": 56, "magnetic_order": "none"}, "run_times": {"this_property": ["Our DFT code, r²SCAN+rVV10 single point with Bader charges (14 atoms, 6×6×6 k-mesh): 19 s on 16 vCPUs (AMD EPYC)."]}}